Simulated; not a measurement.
{"formula": "Tb2Ni12As7", "space_group": "P-6", "property": "plasma frequency and Fermi velocity", "method": {"name": "r²SCAN", "program": "Our DFT code and BoltzTraP2 26.3.1", "known_error": "In our tests on 28 metals, its plasma frequencies missed the measured ones by 13% in the median and were mostly too high, most of all in the magnets Fe and FeSn, at 1.7 and 2.6 times the measured."}, "notes": ["BoltzTraP2 interpolated the bands from 234 irreducible k-points. The sums over the Fermi surface are at 300 K, without spin–orbit coupling. The plasma frequency is Drude's, unscreened. All electrons are taken to have one mean free path λ, which isn't calculated. Correlations that make electrons heavier are left out.", "The remaining notes are on the crystal's structure and ground state.", "Tb is calculated as trivalent, with its 4f electrons held in the core, so their moment and levels are left out. Its PAW file is pslibrary's, regenerated with an added f projector that was set by agreement with VASP."], "structure": {"cell": {"a": 9.288, "c": 3.813}, "sites": [["Tb", "1a", 0, 0, 0], ["Tb", "1d", "1/3", "2/3", 0.5], ["Ni", "3j", 0.103, 0.3915, 0], ["Ni", "3j", 0.3879, 0.2051, 0], ["Ni", "3k", 0.0432, 0.7592, 0.5], ["Ni", "3k", 0.5528, 0.1237, 0.5], ["As", "1e", "2/3", "1/3", 0], ["As", "3j", 0.0711, 0.6233, 0], ["As", "3k", 0.2614, 0.0355, 0.5]], "relaxed_in": "r²SCAN", "starting_structure": "a calculated one from the Materials Project"}, "values": {"plasma_frequency_eV": 1.96, "rms_fermi_velocity_1e5_m_per_s": 1.98, "resistivity_times_mean_free_path_1e-16_ohm_m2": 28.1, "lowest_plasma_frequency_eV": 1.32, "highest_plasma_frequency_eV": 2.84, "resistivity_times_mean_free_path_along_best_axis_1e-16_ohm_m2": 14.7, "resistivity_times_mean_free_path_along_worst_axis_1e-16_ohm_m2": 51.5}, "ground_state": {"method": "r²SCAN", "program": "our DFT code", "energy_above_hull_meV_per_atom": 0, "magnetic_order_without_4f_moments": "none"}, "notes_on_the_results": {"notes": ["The plasma frequency is 1.32 eV in the ab plane and 2.84 along c, with a root mean square of 1.96. On their own k-mesh, these sums have 0.51 states per eV and atom at the Fermi level.", "The resistivity times λ is 51.5 × 10⁻¹⁶ Ω m² in the ab plane and 14.7 along c, with a harmonic mean of 28.1."]}, "run_times": {"this_property": ["Our DFT code, r²SCAN single point with band energies, 5 runs (21 atoms, 250 k-points): from 23 s (bands at 35 k-points) to 1.8 min (bands at 320 k-points) on 16 vCPUs (AMD EPYC), summing to 6.0 min.", "BoltzTraP2, band interpolation and Boltzmann transport, 3 runs (21 atoms): from 4 s (9 bands, 35 irreducible k-points) to 4 s (10 bands, 234 irreducible k-points) on 4 vCPUs (AMD EPYC), summing to 12 s.", "Together these used 97 vCPU-minutes."]}}